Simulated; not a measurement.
{"formula": "CdGeN2", "space_group": "Pna2_1", "property": "spin–orbit splittings at the band edges", "method": {"name": "r²SCAN with spin–orbit coupling", "program": "dft", "known_error": "In our tests on 11 semiconductors with no atom heavier than tellurium, r²SCAN's split-off energies were typically 5% under the measured ones (in Carrier and Wei, arXiv:cond-mat/0403409), while its gaps are usually too narrow, and its spin splittings have had only one test against measurement (Sakano et al., arXiv:1205.3005)."}, "notes": ["The bands, and so the gap, were made self-consistent with spin–orbit coupling, with no atom moved.", "Coordinates of k are in the reciprocal axes of the conventional cell.", "The remaining notes are on the crystal's structure and ground state.", "The gap in r²SCAN is typically 20 to 30% too narrow, by our tests."], "structure": {"cell": {"a": 5.613, "b": 6.892, "c": 5.426}, "sites": [["Cd", "4a", 0.0788, 0.1237, 0], ["Ge", "4a", 0.0662, 0.6254, 0.0033], ["N", "4a", 0.0476, 0.5927, 0.3435], ["N", "4a", 0.1142, 0.1576, 0.4152]], "relaxed_in": "r²SCAN", "starting_structure": "a calculated one from the Materials Project"}, "values": {"r²SCAN_gap_without_the_coupling_eV": 1.44, "r²SCAN_gap_with_the_coupling_eV": 1.44, "valence_top_at": "zone-boundary point k = (0, 0.5, 0.5)", "conduction_bottom_at": "Γ", "valence_spin_splitting_meV": 0, "valence_spin_splitting_coefficient_α_eV_Å": "under 0.05", "conduction_spin_splitting_meV": 0, "conduction_spin_splitting_coefficient_α_eV_Å": "under 0.05"}, "ground_state": {"method": "r²SCAN", "program": "dft", "energy_above_hull_meV_per_atom": 0, "magnetic_order": "none"}, "notes_on_the_results": {"notes": ["Without the coupling, neither edge is a threefold level that lies clear of the other bands, so no split-off energy is given.", "Spins at the valence edge: the band's two branches lie within 1 meV of each other. Near the zone-boundary point k = (0, 0.5, 0.5) they have no splitting that is linear in k, or one with a coefficient under 0.05 eV Å.", "Spins at the conduction edge: the band's two branches lie within 1 meV of each other. Near Γ they have no splitting that is linear in k, or one with a coefficient under 0.05 eV Å."]}, "run_times": {"this_property": ["r²SCAN+SOC single point with band energies (16 atoms, 48 k-points, with a search for the band edges): 3.5 min on 16 vCPUs (AMD EPYC)."]}}